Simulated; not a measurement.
{"formula": "In2GaCrO6", "space_group": "R3", "property": "orbital make-up of the electronic states", "method": {"name": "r²SCAN+U (U = 1 eV on Cr), with Löwdin's projections of the states", "program": "our DFT code", "known_error": "In our tests on eleven compounds of Cr to Ni, VASP's U, which acts on other orbitals than our DFT code's, gave the d states 1 to 9 points more of the valence edge, in one made the lowest empty state another band's, and moved the d states' centre up by up to 0.4 eV and the anion's p down by up to 0.6 in the five where those were compared, while another choice of orbitals often changes a share by 10 to 60% of itself."}, "notes": ["Our DFT code projects the states on free atoms' orbitals, made orthogonal by Löwdin's method, and our own script averages over energy, so counts and shares are approximate.", "A shell's centre is the mean energy of the middle 80% of its filled states, over all its element's atoms, and its marks are the means around their 10% and 90% points. Its count includes its share of the bonds, so a formally empty shell has one too.", "What a shell has below the lowest energy that is counted, as in the 2s bands of N, O and F, is left out, so its count can be short.", "Energies are from the valence-band top, and states are counted down to −12 eV, or −17 for In 5s and Ga 4s. A shell may have gaps between its marks, so its centre is a mean and needn't be a level. Weight in a distant band can pull a mark far out, and the centre too.", "The U lowers the filled states of the shell that it acts on and raises the empty ones, so these figures depend on its size.", "The shares of the highest filled and the lowest empty state are means over any states that are degenerate with them. Those within 0.3 eV can differ, since a flatter band nearby can outweigh that state.", "These states are calculated without spin–orbit coupling, which would split In 5p.", "The remaining notes are on the crystal's structure and ground state.", "In our tests on oxides, the gap in r²SCAN with a U missed measured ones by 0.5 eV on average, and was about as often too wide as too narrow.", "r²SCAN+U can choose the wrong magnetic order, or give one to a crystal that really has none."], "caution": "Some of these results are doubtful; see the notes after them.", "structure": {"cell": {"a": 5.255, "c": 13.786}, "sites": [["In", "3a", 0, 0, 0], ["In", "3a", 0, 0, 0.4978], ["Ga", "3a", 0, 0, 0.2161], ["Cr", "3a", 0, 0, 0.7119], ["O", "9b", 0.0552, 0.3496, 0.2835], ["O", "9b", 0.0565, 0.7057, 0.784]], "relaxed_in": "r²SCAN+U (U = 1 eV on Cr)", "starting_structure": "a calculated one from the Alexandria database"}, "values": {"filled_shells": {"In 5s": {"electrons_per_atom": 0.5, "centre_eV": -5.43, "lower_mark_eV": -6.6, "upper_mark_eV": -2.6}, "In 5p": {"electrons_per_atom": 0.7, "centre_eV": -3.83, "lower_mark_eV": -5.6, "upper_mark_eV": -1.8}, "Ga 4s": {"electrons_per_atom": 0.5, "centre_eV": -6.5, "lower_mark_eV": -6.8, "upper_mark_eV": -4.1}, "Ga 4p": {"electrons_per_atom": 0.7, "centre_eV": -4.42, "lower_mark_eV": -5.8, "upper_mark_eV": -2.3}, "Cr 3d": {"electrons_per_atom": 4.1, "centre_eV": -2.01, "lower_mark_eV": -5.2, "upper_mark_eV": -0.2}, "O 2p": {"electrons_per_atom": 4.9, "centre_eV": -3.04, "lower_mark_eV": -5.7, "upper_mark_eV": -1.3}}, "shares_within_0.3_eV_of_the_valence_band_top_percent": {"Cr 3d": 54, "O 2p": 41, "In 5p": 2, "In 5s": 1, "the rest": 2}, "shares_within_0.3_eV_of_the_conduction_band_bottom_percent": {"In 5s": 36, "O 2p": 14, "Ga 4s": 6, "In 5p": 3, "Ga 4p": 1, "the rest": 40}, "shares_of_the_highest_filled_state_percent": {"Cr 3d": 53, "O 2p": 42, "In 5p": 2, "the rest": 2}, "shares_of_the_lowest_empty_state_percent": {"In 5s": 37, "O 2p": 10, "Ga 4s": 7, "In 5p": 1, "the rest": 44}, "other_spins_edge_below_the_valence_band_top_eV": 1.0, "other_spins_edge_above_the_conduction_band_bottom_eV": 0.09, "top_and_bottom_have_opposite_spins": false}, "ground_state": {"method": "r²SCAN+U", "program": "our DFT code", "energy_above_hull_meV_per_atom": 45, "magnetic_order": "ferromagnetic", "kind_of_order_is_decided_in_this_method": false}, "notes_on_the_results": {"notes": ["The rest of the states lies in shells that aren't named, such as most elements' outer s, or in no orbital, as between the atoms. At the conduction-band bottom it is so large that the named shells are a poor description. Most metals' empty p shells aren't projected on, so their neighbours' counts and shares take in part of that weight.", "The remaining notes are on the crystal's structure and ground state.", "The magnetic order is undecided, since the lowest states are too close to rank with confidence.", "The gap depends on the order: in r²SCAN+U and on the same k-points, another state, with opposed spins and no net moment, has a gap that is 0.15 eV wider."]}, "run_times": {"this_property": ["Our DFT code, r²SCAN+U single point with density of states (10 atoms, 6×6×6 k-mesh, 13×13×13 k-mesh for the density of states, spin-polarised): 30 s on 16 vCPUs (AMD EPYC)."]}}